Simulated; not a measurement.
{"formula": "Rb2MnO4", "space_group": "Pnma", "property": "magnetic ordering temperature, exchange couplings and magnons", "method": {"name": "r²SCAN+U (U = 1.7 eV on Mn) fit to collinear orders' energies, with a classical Monte Carlo", "program": "The DFT code and UppASD 6.0.2", "known_error": "On oxides and fluorides with a U it was mostly too low, and came within a quarter of the measured ordering temperature for 7 of 9 in our first test but only 1 of 11 in a second, where it gave 0.1 to 2 times the measured one, and it was far too high for a ferromagnetic iodide."}, "notes": ["These values belong to the calculated collinear order, which may well not be the real one, and another order would have others.", "The couplings are from the energies of collinear orders, with the relaxed crystal held. 20 runs were made, in cells of up to 56 atoms. The k-meshes have 24 to 54 points.", "The Curie–Weiss temperature is much rougher than an ordering temperature, and can have the wrong sign where couplings compete.", "A coupling's neighbours are the number of such pairs that an atom of its first site has, on average.", "With the same couplings, quantum spins S would have mean-field and Curie–Weiss temperatures (S + 1)/S times as large as these classical ones.", "With a U the couplings and magnons may still be too strong. Classical spins order too low, which can hide that in the temperature.", "The remaining notes are on the crystal's structure and ground state.", "In our tests on oxides, the gap in r²SCAN with a U missed measured ones by 0.5 eV on average, and was about as often too wide as too narrow.", "r²SCAN+U can choose the wrong magnetic order, or give one to a crystal that really has none."], "caution": "Some of these results are doubtful; see the notes after them.", "structure": {"cell": {"a": 7.993, "b": 6.024, "c": 10.67}, "sites": [["Rb", "4c", 0.0163, 0.25, 0.1951], ["Rb", "4c", 0.3338, 0.25, 0.9094], ["Mn", "4c", 0.2661, 0.25, 0.579], ["O", "4c", 0.2066, 0.25, 0.4314], ["O", "4c", 0.4705, 0.25, 0.5848], ["O", "8d", 0.1901, 0.0294, 0.6487]], "relaxed_in": "r²SCAN+U (U = 1.7 eV on Mn)", "starting_structure": "a calculated one from the Materials Project"}, "values": {"curie_temperature_K": 2.0, "mean_field_temperature_K": 3.6, "curie_weiss_temperature_K": 3.6, "model_keeps_the_order": true, "magnon_bandwidth_meV": 5.3, "spin_wave_stiffness_meV_Å2": 4.2, "exchange_stiffness_pJ_per_m": 0.01, "mean_spins_with_what_they_induce_μB": {"Mn": 1.0}, "chief_couplings": [{"pair": "Mn–Mn", "distance_Å": 5.09, "neighbours": 2, "J_meV": 0.33}, {"pair": "Mn–Mn", "distance_Å": 5.41, "neighbours": 2, "J_meV": -0.02}, {"pair": "Mn–Mn", "distance_Å": 5.48, "neighbours": 2, "J_meV": 0.18}, {"pair": "Mn–Mn", "distance_Å": 6.02, "neighbours": 2, "J_meV": -0.22}, {"pair": "Mn–Mn", "distance_Å": 6.13, "neighbours": 4, "J_meV": 0.07}, {"pair": "Mn–Mn", "distance_Å": 7.99, "neighbours": 2, "J_meV": 0.0}, {"pair": "Mn–Mn", "distance_Å": 8.08, "neighbours": 2, "J_meV": -0.01}, {"pair": "Mn–Mn", "distance_Å": 8.1, "neighbours": 4, "J_meV": 0.03}]}, "ground_state": {"method": "r²SCAN+U", "program": "dft", "energy_above_hull_meV_per_atom": 0, "magnetic_order": "ferromagnetic", "kind_of_order_is_decided_in_this_method": false}, "notes_on_the_results": {"notes": ["They are fitted to E = −Σ J e·e over pairs of unit vectors, so a positive J favours parallel spins. There are 8 couplings, out to 8.1 Å, which take in those of longer bonds. The fit misses the energies by 0.00 meV per spin, where those energies span 1.3 meV per spin.", "All of one atom's couplings add up to: Mn +0.93 meV.", "In the model this order is stable against every small turn, so no spiral, canting or other order lies lower.", "Couplings that oppose this order cancel 36% of those that favour it. The Monte Carlo's figure is sensitive to errors in that share.", "The magnons are from linear spin-wave theory without anisotropy. Their stiffness is the geometric mean of three principal values that run from 0.46 to 16 meV Å².", "The remaining notes are on the crystal's structure and ground state.", "The magnetic order is undecided, since the lowest states are too close to rank with confidence.", "The gap depends on the order: in r²SCAN+U and on the same k-points, another state, with opposed spins and no net moment, has a gap that is 0.27 eV wider."]}, "run_times": {"this_property": ["r²SCAN+U single point, 20 runs (spin-polarised): from 20 s (28 atoms, 54 k-points) to 61 s (56 atoms, 24 k-points) on 16 vCPUs (AMD EPYC), summing to 13 min.", "UppASD, classical Heisenberg Monte Carlo temperature scan with the model's ground state and spin waves (4 spins and 40 couplings per cell, supercells of some thousands of spins): 26 s on 16 vCPUs (AMD EPYC).", "Together these used 3.5 vCPU-hours."]}}